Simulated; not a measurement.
{"formula": "Fr2FeS2", "space_group": "Ibam", "property": "orbital make-up of the electronic states", "method": {"name": "r²SCAN+rVV10, with Löwdin's projections of the states", "program": "our DFT code", "known_error": "In our tests on 61 crystals, our DFT code and VASP agreed within 0.05 eV on a centre and 1 point on a share nine times in ten, but another choice of orbitals often changes a share by 10 to 60% of itself, and typically moves a centre by 0.1 eV, or by 0.3 for an early metal's d and 0.7 for a metal's p."}, "notes": ["Our DFT code projects the states on free atoms' orbitals, made orthogonal by Löwdin's method, and our own script averages over energy, so counts and shares are approximate.", "A shell's centre is the mean energy of the middle 80% of its filled states, over all its element's atoms, and its marks are the means around their 10% and 90% points. Its count includes its share of the bonds, so a formally empty shell has one too.", "Energies are from the valence-band top, and states are counted down to −12 eV, or −17 for S 3p. A shell may have gaps between its marks, so its centre is a mean and needn't be a level. Weight in a distant band can pull a mark far out, and the centre too.", "The shares of the highest filled and the lowest empty state are means over any states that are degenerate with them. Those within 0.3 eV can differ, since a flatter band nearby can outweigh that state.", "The rest of the states lies in shells that aren't named, such as most elements' outer s, or in no orbital, as between the atoms. Most metals' empty p shells aren't projected on, so their neighbours' counts and shares take in part of that weight.", "The values leave out spin–orbit coupling.", "The remaining notes are on the crystal's structure and ground state.", "Nearly all the compounds of Fr from which the hull is built are copies of like elements' compounds, so a missing competing phase is likelier than usual.", "r²SCAN's large moments can open a gap in a chalcogenide or pnictide of Fe, Co or Ni that is really a metal, as FeSe is, though a real gap may also be over twice as wide.", "r²SCAN+rVV10 can choose the wrong magnetic order, or give one to a crystal that really has none.", "r²SCAN puts the magnetic metals Cr, Fe and Co too low in energy beside many of their compounds, so this crystal's energy above the hull may be too high."], "caution": "The crystal's structure or ground state is in some doubt; see the notes after the results.", "structure": {"cell": {"a": 7.419, "b": 14.098, "c": 6.217}, "sites": [["Fr", "8j", 0.1659, 0.3476, 0], ["Fe", "4a", 0, 0, 0.25], ["S", "8j", 0.1682, 0.0896, 0]], "relaxed_in": "r²SCAN+rVV10", "starting_structure": "a guess, made by putting other elements into another crystal's structure, with its cell estimated from like compounds, by learned potentials and a fit to DFT's volumes"}, "values": {"filled_shells": {"Fe 3d": {"electrons_per_atom": 6.4, "centre_eV": -3.04, "lower_mark_eV": -4.5, "upper_mark_eV": -0.3}, "S 3p": {"electrons_per_atom": 5.2, "centre_eV": -2.91, "lower_mark_eV": -4.7, "upper_mark_eV": -1.3}}, "shares_within_0.3_eV_of_the_valence_band_top_percent": {"Fe 3d": 88, "S 3p": 3, "the rest": 9}, "shares_within_0.3_eV_of_the_conduction_band_bottom_percent": {"Fe 3d": 84, "S 3p": 2, "the rest": 14}, "shares_of_the_highest_filled_state_percent": {"Fe 3d": 83, "S 3p": 7, "the rest": 10}, "shares_of_the_lowest_empty_state_percent": {"Fe 3d": 71, "the rest": 28}, "other_spins_edge_below_the_valence_band_top_eV": 0.5, "other_spins_edge_above_the_conduction_band_bottom_eV": 0.35, "top_and_bottom_have_opposite_spins": false}, "ground_state": {"method": "r²SCAN+rVV10", "program": "our DFT code", "energy_above_hull_meV_per_atom": 24, "magnetic_order": "ferromagnetic", "kind_of_order_is_decided_in_this_method": false}, "notes_on_the_results": {"notes": ["The remaining notes are on the crystal's structure and ground state.", "The magnetic order is undecided, since the lowest states are too close to rank with confidence.", "The gap depends on the order: in r²SCAN+rVV10 and on the same k-points, another state, with opposed spins and no net moment, has a gap that is 0.09 eV wider."]}, "run_times": {"this_property": ["Our DFT code, r²SCAN+rVV10 single point with density of states (10 atoms, 5×5×5 k-mesh, 10×10×10 k-mesh for the density of states, spin-polarised): 1.8 min on 16 vCPUs (Intel Xeon)."]}}